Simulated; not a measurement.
{"formula": "YCuSnSe3", "space_group": "Cmcm", "property": "Bader charges", "method": {"name": "r²SCAN, with Bader's analysis of the density", "program": "our DFT code", "known_error": "In our tests on over 100 crystals, our DFT code's and VASP's mean charges of an element differed by 0.01 e in the median, and by about 0.3 e at most, in perchlorates, where our DFT code's match a calculation with all the electrons."}, "notes": ["A Bader charge is not an oxidation state: in a salt it's usually smaller, and in an alloy it also counts how the atoms share the space.", "Our own script averages the atoms' charges, and gives any maximum of the density on a bond between two like atoms of a non-metal or metalloid to those atoms.", "The values leave out spin–orbit coupling.", "The remaining notes are on the crystal's structure and ground state.", "r²SCAN puts Cu's and Ag's filled d levels too high, so such a compound's gap is typically 0.6 to 1.1 eV too narrow, and can close."], "structure": {"cell": {"a": 4.017, "b": 13.418, "c": 10.585}, "sites": [["Y", "4a", 0, 0, 0], ["Cu", "4c", 0, 0.4715, 0.25], ["Sn", "4c", 0, 0.7622, 0.25], ["Se", "4c", 0, 0.0823, 0.25], ["Se", "8f", 0, 0.3582, 0.0697]], "relaxed_in": "r²SCAN", "starting_structure": "a calculated one from the Open Quantum Materials Database"}, "values": {"mean_charges_e": {"Y": 1.92, "Cu": 0.28, "Sn": 1.04, "Se": -1.08}, "mean_basin_volumes_Å3": {"Y": 14.9, "Cu": 14.2, "Sn": 23.5, "Se": 30.0}}, "ground_state": {"method": "r²SCAN", "program": "our DFT code", "energy_above_hull_meV_per_atom": 47, "magnetic_order": "none"}, "run_times": {"this_property": ["Our DFT code, r²SCAN single point with Bader charges (12 atoms, 144 k-points): 31 s on 4 vCPUs (AMD EPYC)."]}}